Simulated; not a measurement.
{"formula": "HfZrO4", "space_group": "P4/nbm", "property": "electronic permittivity and Born charges", "method": {"name": "HSE06 perturbation theory, with the ions held, on the structure from r²SCAN", "program": "dft", "known_error": "In our tests of HSE06 on 19 crystals without moments, the electronic permittivity was typically 2% from the measured one, and at worst 35% too low."}, "notes": ["The indices and the reflectance, at normal incidence, hold well below the gap and above the vibrations, and the polarisability is by Clausius and Mossotti's relation. A single permittivity is a mean over directions, and the single index and the reflectance follow from the mean electronic permittivity. The principal indices are listed lowest first, and the birefringence is their spread.", "Tensors have x along a and y in the plane of a and b, and a Born tensor is that of the atom at its site's listed position, with a row for each direction of the field.", "The values leave out spin–orbit coupling.", "The remaining notes are on the crystal's structure and ground state.", "The gap in r²SCAN is typically 20 to 30% too narrow, by our tests."], "caution": "Some of these results are doubtful; see the notes after them.", "values": {"electronic_permittivity": 4.64, "refractive_index": 2.15, "principal_refractive_indices": [2.14, 2.14, 2.18], "birefringence": 0.041, "reflectance_below_the_gap": 0.134, "electronic_polarisability_Å3_per_formula_unit": 8.68, "electronic_permittivity_tensor": [[4.58, 0, 0], [0, 4.58, 0], [0, 0, 4.75]], "born_charges_e": [{"site": "Hf", "mean": 5.39, "tensor": [[5.39, 0, 0], [0, 5.39, 0], [0, 0, 5.41]]}, {"site": "Zr", "mean": 5.26, "tensor": [[5.08, 0, 0], [0, 5.08, 0], [0, 0, 5.61]]}, {"site": "O", "mean": -2.66, "tensor": [[-2.62, -0.01, -0.4], [-0.01, -2.62, 0.4], [-0.4, 0.4, -2.75]]}]}, "structure": {"origin_choice": 2, "cell": {"a": 5.111, "c": 5.081}, "sites": [["Hf", "2a", 0.25, 0.25, 0], ["Zr", "2d", 0.75, 0.25, 0.5], ["O", "8m", 0.0308, 0.9692, 0.243]], "relaxed_in": "r²SCAN", "starting_structure": "a calculated one from the Alexandria database"}, "ground_state": {"method": "r²SCAN", "program": "dft", "energy_above_hull_meV_per_atom": 49, "magnetic_order": "none"}, "notes_on_the_results": {"notes": ["The structure's stability wasn't tested in HSE06. In r²SCAN a vibration at Γ is imaginary, at 140i cm⁻¹.", "The remaining notes are on the crystal's structure and ground state.", "Another structure of this formula, one from the Materials Project in space group I4_1md, lies 11 meV per atom below the crystal."]}, "run_times": {"this_property": ["HSE06 single point (12 atoms, 3×3×3 k-mesh): 7 s on 16 vCPUs (AMD EPYC).", "HSE06 DFPT permittivity and Born charges with their ground state (12 atoms, 3×3×3 k-mesh, further k-points of its own for the field's response): 27 s on 16 vCPUs (AMD EPYC).", "Together these used 9.1 vCPU-minutes."]}}